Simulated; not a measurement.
{"formula": "Cu5ZnGe", "space_group": "C2/c", "property": "orbital make-up of the electronic states", "method": {"name": "r²SCAN, with Löwdin's projections of the states", "program": "our DFT code", "known_error": "In our tests on 61 crystals, our DFT code and VASP agreed within 0.05 eV on a centre and 1 point on a share nine times in ten, but another choice of orbitals often changes a share by 10 to 60% of itself, and typically moves a centre by 0.1 eV, or by 0.3 for an early metal's d and 0.7 for a metal's p."}, "notes": ["Our DFT code projects the states on free atoms' orbitals, made orthogonal by Löwdin's method, and our own script averages over energy, so counts and shares are approximate.", "A shell's centre is the mean energy of the middle 80% of its filled states, over all its element's atoms, and its marks are the means around their 10% and 90% points. Its count includes its share of the bonds, so a formally empty shell has one too.", "In our tests against measurement (in arXiv:1505.05245 and arXiv:2007.11150), r²SCAN put the d states of Zn and Cd 1.6 to 3.2 eV too high.", "Energies are from the Fermi level, and states are counted down to −12 eV, or −17 for Zn 3d, Ge 4s and Ge 4p. A shell may have gaps between its marks, so its centre is a mean and needn't be a level. Weight in a distant band can pull a mark far out, and the centre too.", "Densities of states are of both spins, and are converged to about 5%, except beside narrow peaks and in dips. Those at the Fermi level are averaged over about 0.1 eV, so beside a steep edge they take in its tail."], "caution": "Some of these results are doubtful; see the notes after them.", "values": {"filled_shells": {"Cu 3d": {"electrons_per_atom": 9.8, "centre_eV": -3.27, "lower_mark_eV": -4.7, "upper_mark_eV": -2.2}, "Zn 3d": {"electrons_per_atom": 10.0, "centre_eV": -7.56, "lower_mark_eV": -7.8, "upper_mark_eV": -6.8}, "Ge 4s": {"electrons_per_atom": 1.6, "centre_eV": -9.02, "lower_mark_eV": -11.2, "upper_mark_eV": -1.9}, "Ge 4p": {"electrons_per_atom": 3.4, "centre_eV": -4.14, "lower_mark_eV": -7.3, "upper_mark_eV": -0.7}}, "states_at_the_fermi_level_per_eV_per_atom": 0.26, "mean_states_per_eV_per_atom_in_ranges_from_the_fermi_level": {"−1.5 to 0 eV": 0.36, "−0.3 to 0 eV": 0.28, "0 to 0.3 eV": 0.25, "0 to 1.5 eV": 0.22}, "shares_at_the_fermi_level_percent": {"Cu 3d": 25, "Ge 4p": 24, "Ge 4s": 3, "the rest": 48}, "states_at_the_fermi_level_per_eV_per_atom_of_its_element": {"Cu 3d": 0.091, "Zn 3d": 0.007, "Ge 4s": 0.063, "Ge 4p": 0.44}}, "structure": {"cell": {"a": 6.354, "b": 6.975, "c": 8.525, "beta": 110.95}, "sites": [["Cu", "4e", 0, 0.1533, 0.25], ["Cu", "8f", 0.1062, 0.3415, 0.5363], ["Cu", "8f", 0.2045, 0.1781, 0.8408], ["Zn", "4e", 0, 0.5021, 0.25], ["Ge", "4a", 0, 0, 0]], "relaxed_in": "r²SCAN", "starting_structure": "a calculated one from the Alexandria database"}, "ground_state": {"method": "r²SCAN", "program": "our DFT code", "energy_above_hull_meV_per_atom": 56, "magnetic_order": "none"}, "notes_on_the_results": {"notes": ["Within 1.5 eV of the Fermi level the density of states, per eV and atom and averaged over about 0.1 eV, is highest (0.48) at the lower end of that range. Within 1.5 eV of the Fermi level it is lowest (0.19) at +0.45 eV.", "The rest of the states lies in shells that aren't named, such as most elements' outer s, or in no orbital, as between the atoms. At the Fermi level it is so large that the named shells are a poor description. Most metals' empty p shells aren't projected on, so their neighbours' counts and shares take in part of that weight."]}, "run_times": {"this_property": ["Our DFT code, r²SCAN single point with density of states (14 atoms, 320 k-points, 2,025-point k-mesh for the density of states): 67 s on 16 vCPUs (AMD EPYC)."]}}